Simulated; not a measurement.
{"formula": "K3Mn2USe6", "space_group": "C2/m", "property": "relaxed structure and formation energy", "method": {"name": "r²SCAN+rVV10", "program": "dft", "known_error": "On compounds of Pa to Cm in our tests, with or without rVV10, it missed over 50 measured formation enthalpies by 0.07 to 0.08 eV per atom and 147 volumes by 2.2% on average. Its competing phases and elements may have used any of our builds. Put on one zero, their energies agreed within 0.13 meV per atom in nine of ten, but about one magnetic run in fifty ended in another state."}, "notes": ["A learned potential took the relaxation's first steps, and DFT finished it. No distortion of lower symmetry was looked for, except any that an order of spins or orbitals brings, so the crystal may be unstable against one.", "The values with spin–orbit coupling rest on a further run, with no atom moved and the spins started along c. All the others leave it out. With Pa to Cm we haven't tested the coupling's effect on the formation energy against measurement, and it can differ much between functionals and between programs.", "The hull is built from a list of measured and predicted phases of these elements, in the same method. Most of those were relaxed by a learned potential and then loosely by DFT, which in a few left the potential's cell as it was.", "In our tests the cohesive energies of 22 transition metals missed by 0.4 eV per atom on average, and a compound carries its elements' errors in proportion.", "In our tests the cohesive energies of Th to Cm missed by up to 1 eV per atom.", "A label such as K1 counts that element's sites, in the structure's order.", "The formation energy is relative to bcc K, antiferromagnetic δ-Mn (lower in r²SCAN+rVV10 than its usual form), α-U and trigonal Se.", "Our list of phases has no other structure of this formula, so none was compared.", "A partly filled 5f shell has several states in r²SCAN, and a calculation can end in one that is up to 0.1 eV per atom above the lowest, with another gap and another ranking of the magnetic orders.", "The moments on uranium are the spins alone, without the orbital moment, which opposes the spin and is usually as large or larger. The real moments on uranium, and their order, may be quite different, or they may vanish.", "Uranium has no stable isotope, so this crystal is radioactive.", "r²SCAN+rVV10 can choose the wrong magnetic order, or give one to a crystal that really has none."], "caution": "Some of these results are doubtful; see the notes after them.", "structure": {"cell": {"a": 6.942, "b": 12.024, "c": 7.896, "beta": 107.03}, "sites": [["K", "2a", 0, 0, 0], ["K", "4g", 0, 0.3326, 0], ["Mn", "4h", 0, 0.1665, 0.5], ["U", "2d", 0, 0.5, 0.5], ["Se", "4i", 0.2305, 0, 0.6989], ["Se", "8j", 0.2342, 0.332, 0.6988]], "relaxed_in": "r²SCAN+rVV10", "before_relaxation": {"source": "a calculated one from the Alexandria database", "space_group": "C2/m", "cell": {"a": 7.002, "b": 12.126, "c": 7.997, "beta": 106.95}, "sites": [["K", "2a", 0, 0, 0], ["K", "4g", 0, 0.3328, 0], ["Mn", "4h", 0, 0.1667, 0.5], ["U", "2d", 0, 0.5, 0.5], ["Se", "4i", 0.2298, 0, 0.6955], ["Se", "8j", 0.2328, 0.3323, 0.6957]]}}, "values": {"formation_energy_eV_per_atom": -1.313, "energy_above_hull_meV_per_atom": 18, "cohesive_energy_eV_per_atom": 3.97, "band_gap_eV": 0.51, "gap_is_direct": false, "least_direct_gap_eV": 0.68, "density_g_per_cm3": 4.95, "volume_Å3_per_atom": 26.26, "magnetic_order": "ferromagnetic", "kind_of_order_is_decided_in_this_method": false, "net_moment_μB_per_formula_unit": 11.0, "formation_energy_with_spin_orbit_eV_per_atom": -1.32, "band_gap_with_spin_orbit_eV": 0.5, "dimensions_of_bonding": 3, "is_polar": false, "nearest_neighbours_Å": {"Mn–Se": 2.75, "U–Se": 2.77, "K–Se": 3.23}, "neighbours": {"K1": "6 Se (2 at 3.23 and 4 at 3.25 Å) [KSe₆ octahedron, angles 76 to 104°]", "K2": "6 Se (2 at 3.23, 2 at 3.25 and 2 at 3.26 Å) [KSe₆ octahedron, angles 76 to 104°]", "Mn": "6 Se at 2.75 Å [MnSe₆ octahedron, angles 86 to 93°]", "U": "6 Se at 2.77 Å [USe₆ octahedron, angles 87 to 93°]", "Se1": "2 Mn at 2.75 Å, 1 U at 2.77 Å and 3 K (1 at 3.23 and 2 at 3.26 Å)", "Se2": "2 Mn at 2.75 Å, 1 U at 2.77 Å and 3 K (1 at 3.23 and 2 at 3.25 Å)"}, "shortest_distances_of_other_pairs_Å": {"K–K": 4.0}, "lowest_mixture_of_other_formulas": [{"formula": "K2USe3", "space_group": "C2/m", "share_of_atoms": 0.5, "formation_energy_eV_per_atom": -1.606, "structure_is_by_analogy": true}, {"formula": "K2Mn3Se4", "space_group": "Ibam", "share_of_atoms": 0.375, "formation_energy_eV_per_atom": -1.179, "structure_is_by_analogy": true}, {"formula": "MnSe2", "space_group": "P-3m1", "share_of_atoms": 0.125, "formation_energy_eV_per_atom": -0.685, "structure_is_by_analogy": true}], "energy_above_that_mixture_meV_per_atom": 18}, "notes_on_the_results": {"notes": ["Through its 6 Se, Mn shares edges with 3 Mn and 3 U. Through its 6 Se, U shares edges with 6 Mn. That count leaves out K.", "The MnSe₂ in the mixture lies 50 meV per atom below a measured form, which is in space group Pa-3 (COD 1010097).", "The magnetic order is undecided, since the lowest states are too close to rank with confidence.", "The gap depends on the order: in r²SCAN+rVV10 and on the same k-points, another state, with opposed spins and no net moment, has a gap that is 0.15 eV wider.", "The band gap is indirect, from a point near k = (0.34, 1, 0) to the zone-boundary point k = (0, 0, 0.5). Both edges of the gap belong to the majority spin. The least direct gap within one spin lies at the zone-boundary point k = (0, 0, 0.5). r²SCAN puts the filled 5f levels of uranium too high and the empty ones too low, so the real gap may be much wider than r²SCAN's. Here k is in the reciprocal axes of the conventional cell.", "Spin–orbit coupling changes the gap by at most a third, and on average narrows the direct gaps by under a third of the least one, so the bands are taken not to be inverted by it."]}, "run_times": {"relaxation_and_ground_state": ["The learned potential PET-OMat, first guess at the structure, which DFT may not use (12 atoms): 7 s on 4 vCPUs (AMD EPYC).", "r²SCAN+rVV10 single point, 5 runs (12 atoms, spin-polarised): from 34 s to 46 s (both of those: 36 k-points, light settings) on 4 vCPUs (Intel Xeon), summing to 3.3 min.", "r²SCAN+rVV10 single point, 23 runs (spin-polarised): from 8 s (24 atoms, 20 k-points, light settings) to 48 s (12 atoms, 192 k-points) on 16 vCPUs, summing to 8.2 min.", "r²SCAN+rVV10 relaxation (12 atoms, 63 k-points, spin-polarised, 5 steps): 86 s on 16 vCPUs (Intel Xeon).", "r²SCAN+rVV10 single point with band energies, 4 runs (12 atoms, spin-polarised): from 17 s (36 k-points, bands at 17 k-points) to 42 s (162 k-points, bands at 136 k-points) on 16 vCPUs, summing to 1.9 min.", "r²SCAN+rVV10+SOC single point with band energies, 2 runs (12 atoms, 36 k-points): 32 s (with a search for the band edges over many further k-points) and 62 s (bands at 17 k-points) on 16 vCPUs (Intel Xeon).", "Together these used 3.7 vCPU-hours."]}}